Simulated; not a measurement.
{"film": "Ir", "face": "Ir(211)", "precursor": "Ir(CH2CHCH2)3", "co_reactants": ["N2H4"], "about": "A calculated cycle of thermal atomic layer deposition (ALD), in growth on one face of the film itself, so it says nothing of nucleation on another material. Its values are calculated, and use a measurement only where they say so. The precursor and the process may never have been tried, and volatility wasn't calculated. * marks an adsorbed species, (g) a gas and (s) a solid. Formulas show which atoms are joined, and no multiple bonds.", "caveat": "In rev-vdW-DF2's tests of this slab with Cl, CO and an adatom, a finer k-mesh than the energies' moved an energy of adsorption by up to 0.008 eV (0.4%), a wider cell (where the site was the same) by 0.009 eV (0.5%), and more held layers by 0.02 eV (1.2%), where the percentages are of those energies' mean size.", "series": ["Thermal ALD on Ir(211) with N2H4, in which the metal's precursor changes", "Thermal ALD on Ir(211) from Ir(CH2CHCH2)3, in which the co-reactant changes", "Thermal ALD from Ir(CH2CHCH2)3 and N2H4, in which the film or its face changes"], "conditions": "Ir(CH2CHCH2)3 at 10 Pa for 2 s, then N2H4 at 100 Pa for 10 s, each followed by 5 s in vacuum.", "method": {"slab": "The slab was cut from the crystal at rev-vdW-DF2's lattice (a = 3.859 Å), and is 8.5 Å thick, with its lowest 50% of atoms held. It has (111) terraces three atoms wide, between (100) steps.", "dft": "Plane-wave PAW DFT in our DFT code. Each adsorbed fragment and each step was calculated alone on a slab about 11 to 14 Å wide. Learned potentials proposed poses and paths, and rev-vdW-DF2 gave the structures and the adsorbates' harmonic vibrations. r²SCAN+rVV10, optB88-vdW and RPBE are single points on those. optB88-vdW is close kin to rev-vdW-DF2, so their agreement shows little. RPBE has no dispersion, and can leave a molecule unbound on those structures, which acts as a false barrier to its landing, so its kinetics means little for bulky precursors.", "network": "The steps were listed by rule: the loss of each ligand, the scissions of small fragments, chosen transfers of H and of ligands, and the ways to volatile products. A step outside that list may be faster. A metal complex or silane that any of our cycles doses is taken only in the pose in which it lands, even where a step makes it on the face. Some have a form that is lower by 0.2 to about 2 eV, so such a step can be far too slow. A larger ligand breaks down only by the one or two routes that a rough search with the learned potential PET-MAD found easiest, and takes H in one order. That choice matters: for one Ru precursor, adding other cycles' carbon fragments cut the growth 7 to 600 times, and the precursor's own deposition thousands of times.", "rates": "Harmonic transition-state theory, on the adsorbates' own modes less a saddle's lowest, with those under 50 cm⁻¹ raised to that, and ideal gases with their full entropy. There's no tunnelling, and equivalent paths count once. Diffusion and a molecule's landing in its adsorbed state are assumed to have no barrier. An atom joins or leaves a solid, with no barrier, as a bare adatom. On a flat face a lone one usually lies well above the solid, so the last ligand may leave more easily at a real step or island. A metal atom can also do so with one of the face's O, as at a kink, and in a further run with one halogen. Either can give etching, which may or may not be real. Where DFT's layers of a compound film's own elements, or of Al or Zn, gather into islands, atoms also pass straight between those and the solids, which can speed etching as well as growth, though a step's values are a lone adatom's. Other atoms first have to leave theirs.", "simulation": "Our own mean-field rate equations, with 15 sites a nm² and nothing fitted to measurements, ran from the clean face for up to 100 cycles. Residues can go on building up for thousands, so even a growth that isn't marked as still changing may later fall, or stop. By-products never return, one with a metal, Si or B but no C or H leaves no faster than its vapour pressure in that functional allows (where it isn't also a reactant, and the calculated solids and 100 Pa of O2 can make it up; RPBE's is often many powers of ten above the others', and can give false etching), and the face keeps its structure. In a cycle, residues stay on top and block the face, and a solid that their chemical potentials favour is only noted. The precursor was also run by itself, on the steps that all its cycles on this face share, and once more with its metal's carbides, nitrides, oxides and phosphides free to grow and one atomic layer of the film within reach. Any carbon of its own can also become graphite, with no barrier, in a third such run, and in no other. In those three its own O, and its N except on a nitride, are crowded as its other fragments are. No other solid has a surface of its own, so the model can miss the growth of an oxide that ends a real window. The cycles ended sooner only where they repeated exactly, or were very slow to integrate. Any others are marked as still changing if their deposit varied by over 5% plus 0.005 atoms a nm² in the last 30, unless they swing. A swing's mean can depend on the time steps. Bare foreign adatoms that are under 1e-20 a site name no solid, unless the face also holds islands of them, or bare carbon chains.", "crowding": "A fragment's binding weakens as in DFT's layers of it, or of one with the same two or more atoms other than H, and steeply beyond the densest, which a small cell can make too sharp for a large ligand. Any other, and NH3, is raised by the layer's spreading pressure times its van der Waals footprint, and if it's volatile by at most its binding. Any attraction in DFT's layers is left out, unless single atoms gather into islands. A gas with a calculated vapour pressure counts as volatile above 1e-4 Pa, a sharp switch that can itself start or stop the growth. Only this cycle's own layers lend their curves, so another cycle on this face may crowd the same fragment differently. A molecule that may lie on top of the layer takes almost no room, so one that evaporates slowly can pile up past a layer. A metal complex's saddle is raised as its reactants are, and any other by the mean of its two sides. There are no hydrogen bonds between unlike species, so NH3 and H2O are hindered too much. In 5678 of our rev-vdW-DF2 calculations of a fragment or a saddle in a layer of another, made after this rule was chosen, the mean rise was 0.52 eV, and 0.80 eV by this rule, whose mean error was 0.50 eV (77% of the rises' mean size). 40% of those layers were of O, CO, Cl or F, and 75% on pure metals. A full layer can jam, since a step's products need their whole size in it, which can give a false lack of growth. Growth can be very sensitive to those sizes: making one residue 7% smaller cut one cycle's a hundredfold, and giving fragments that differ only in H their own sizes, in place of one, moved some onsets by over 200 K, in several functionals alike. The model also assumes that H crowds only H, that bare metal atoms crowd only each other, that a co-reactant's own O, N, halogen, Si, B, Al or Zn species crowd only each other (but for O beside a halide or oxide precursor), and that all the rest crowd each other. In DFT's layers those groups do crowd each other. The assumption stands in for a real layer's defects and for reactions on top of it, so the groups' amounts can add up to more than a real face holds. One further run has a single group. Where a layer was calculated in two cells, and its lone fragment binds more strongly in the wider one than in the narrower, that gain is left out, as is any smaller repulsion."}, "checks_against_measurements": ["This model missed our pass mark against published processes (70% of each outcome right, and temperatures within 50 K, better than guessing their median and 75% in order). So did an earlier version, whose cases guided its changes. It ran at its own doses, on flat faces, and is fitted to no case, but wasn't built blind to any. Growth counted, self-limited or not, at any temperature that the paper tried, unless one foreign solid stayed favoured. The figures are rev-vdW-DF2's. Its new cases are too few for a pass. Of 6 processes that grew the metal, it grew it in 3, but all of those are just old cases with one more dose. In 6 that grew an oxide or a nitride, it grew no metal, but nothing else either. For 7 precursors, its temperatures of decomposition were a mean 219 K from the published ones (42% of the absolute temperature; +162 K with its sign), or 120 K (23%; +40 K) if their carbon can become graphite, against 85 K for guessing their median. Many of the published ones are only upper bounds, and one is disputed. On the old cases, which are no test of the changes, it grew the metal in 19 of the 24 that did (RPBE in 4, and rev-vdW-DF2 in 2 if every adsorbate crowds every other), and wrongly in 3 of the 11 that didn't. It was off by 78 K (16%; +58 K) in 18 lowest reported temperatures of growth, against 47 K for guessing, and by 267 K (50%; +255 K) in 8 of decomposition, or 126 K (24%; +37 K) with graphite, against 86 K. Temperatures outside 50 to 650 °C count as those ends, and without graphite 9 of the 15 precursors didn't decompose below 650 °C. Most of the processes that grew the metal burn the ligands of Ru, Rh or Ir, and none confirms the model's growth from a chloride, or of a silicide or an aluminide.", "Against the tabulated enthalpies of 26 whole reactions of 12 precursors (halides, carbonyls and RuO₄), for each molecule of precursor, the mean absolute error was 1.57 eV (47% of the mean size) in rev-vdW-DF2, 1.59 (47%) in r²SCAN+rVV10, 1.94 (57%) in optB88-vdW and 1.76 (52%) in RPBE. Every one was too far uphill in every method, so the methods' spread doesn't show this error. VASP repeated three of them in all but RPBE, and was a further 0.05 to 0.36 eV uphill (2% to 13% of the error). In rev-vdW-DF2, 93 differences between them of over 0.3 eV (5.1 on average) were 15% off, and 95% had the right sign. So rev-vdW-DF2 missed our pass mark (0.5 eV and 15%). For 3 that burn two precursors' ligands, the mean absolute error was 5.53 eV (8.9% of the mean size) in rev-vdW-DF2, 4.46 (7.1%) in r²SCAN+rVV10, 5.67 (9.1%) in optB88-vdW and 4.88 (7.8%) in RPBE. So rev-vdW-DF2 missed our pass mark (the same).", "Against 15 barriers of small molecules on Ru, Rh, Ir and NiAl, derived from measurements (three are those of functionals that match molecular beams, one of them RPBE), the mean absolute error was 0.41 eV (46% of the mean size) in rev-vdW-DF2, 0.50 (55%) in r²SCAN+rVV10, 0.35 (39%) in optB88-vdW and 0.16 (18%) in RPBE. On average rev-vdW-DF2 put the 7 from the gas 0.56 eV (77%) too low, the 5 splittings on the surface 0.29 eV (31%) too low and the 3 recombinations 0.28 eV (22%) too high. In rev-vdW-DF2, 29 differences between them of over 0.2 eV (0.87 on average) were 58% off, and 86% had the right sign. So rev-vdW-DF2 missed our pass mark (0.2 eV and 25%, with differences under 50% off and 85% right in sign). RPBE met it. Trends between faces are barely tested. No measured case had a halogen, a precursor or a large ligand, or was on Mo or a silicide.", "Against 9 binding energies of H, O and small molecules on Ru, Rh and Ir, derived from measurements, the mean absolute error was 0.33 eV (29% of the mean size) in rev-vdW-DF2, 0.49 (43%) in r²SCAN+rVV10, 0.33 (29%) in optB88-vdW and 0.29 (25%) in RPBE. In rev-vdW-DF2, all of them were too strong. RPBE's error is mostly that of NH₃ and two alkanes, which it binds too weakly or not at all. In rev-vdW-DF2, 7 differences between them of over 0.2 eV (0.61 on average) were 25% off, and 100% had the right sign. So rev-vdW-DF2 missed our pass mark (0.2 eV and 25%, with differences under 50% off and 85% right in sign). Trends between faces are barely tested. No measured case had a halogen, a precursor or a large ligand, or was on Mo or a compound."], "this_network": {"fragments": 50, "steps": {"with a saddle": 76, "with an estimated top": 2}, "layers": 12}, "how_steps_are_given": "Each functional's list is the reaction energy and the barrier (electronic, in eV), and log10 of the rate constant per second at 200, 300 and 400 °C. All are for the bare face, and count from reactants that lie apart, so crowding changes them. A rate is the constant times each reactant's coverage, and a landing's is for one site at its dose's pressure. The bonds and the prefactor are rev-vdW-DF2's, and the prefactor goes with the electronic barrier at 300 °C. The lists of fastest steps rank only scissions, chosen transfers and desorption, and not additions or most other reverse steps, which may be faster.", "cycle": {"simulation": "rev-vdW-DF2's at 250 °C", "outcome": "self-limited growth, with solid C favoured", "its last cycle's balance for each Ir atom, to two figures, without traces but with side reactions, which an endless supply of gas can make huge": "Ir(CH2CHCH2)3(g) + 43000 N2H4(g) → Ir(s) + 0.16 CH3CHCH2(g) + 2.4 CH2CCH2(g) + 0.19 C2H4(g) + 0.37 C2H2(g) + 11 NHNH(g) + 86000 H2(g) + 43000 N2(g) + 0.14 CH4(g) + 1.9 NH3(g)", "doubt": "For its gases to leave at 250 °C, the model's crowding has to weaken their binding: NHNH's by at least 1.1 eV and C2H2's by at least 1.5 eV. On a real face they may stay, or react in another way.", "route": "One closed route along that cycle's net flows, for one unit of Ir. Others run beside it, so its net reaction needn't be the balance. On balance this route takes up no N2H4.", "net": {"reaction": "Ir(CH2CHCH2)3(g) → Ir(s) + 3 CH2CCH2(g) + 3/2 H2(g)", "electronic energy, and free energy at 200, 300 and 400 °C with each gas at 1 bar, in eV": {"rev-vdW-DF2": [3.36, 0.15, -0.41, -0.97], "r²SCAN+rVV10": [3.78, 0.56, 0.01, -0.55], "optB88-vdW": [3.25, 0.03, -0.53, -1.08], "RPBE": [2.78, -0.44, -1.0, -1.55]}, "agreement": "The functionals disagree on the sign at 300 °C, where they differ by up to 1.01 eV, or 207% of its mean size.", "by_other_methods": {"about": "Enthalpy at 298 K, partly from measurement. The gases and the solid's free atoms are in each method, in Gaussians, with rev-vdW-DF2's vibrations. The atoms condense by their elements' measured enthalpies of sublimation (CRC Handbook, 2000), and a compound forms from its elements in rev-vdW-DF2. It has no spin–orbit coupling, whose lowering of a heavy atom would put deposition further downhill. No rate or simulation uses it. Against the tabulated enthalpies of 12 reductions of gaseous halides and oxides by H₂, the mean absolute error was 0.46 eV (20% of the mean size) in ωB97M-V, 0.55 (23%) in ωB97M(2) and 0.35 (15%) in CCSD(T). So ωB97M-V missed our pass mark (0.5 eV and 15%). On the 26 reactions by which the slabs' methods were checked, the mean absolute error was 0.72 eV (21% of the mean size) in ωB97M-V, 0.85 (25%) in ωB97M(2) and 0.32 (9.4%) in CCSD(T). On the 3 that burn ligands, the mean absolute error was 1.68 eV (2.7% of the mean size) in ωB97M-V, 1.68 (2.7%) in ωB97M(2) and 0.32 (2.1%) in CCSD(T) (on the 1 that gave a value). No scored case had Rh or Ir.", "enthalpy_at_25_°C_eV": {"CCSD(T)": 3.56, "ωB97M-V": 3.21, "ωB97M(2)": 4.23}}}, "doses": [{"dose": "Ir(CH2CHCH2)3", "sum": "Ir(CH2CHCH2)3(g) → Ir(s) + 3 CH2CCH2(g) + 3/2 H2(g)", "steps": [{"step": "Ir(CH2CHCH2)3(g) → Ir(CH2CHCH2)3*", "rev-vdW-DF2": [-5.52, 0.0, 3.7, 3.6, 3.6], "r²SCAN+rVV10": [-6.32, 0.0, 3.7, 3.6, 3.6], "optB88-vdW": [-5.32, 0.0, 3.7, 3.6, 3.6], "RPBE": [-2.86, 0.0, 3.7, 3.6, 3.6]}, {"step": "Ir(CH2CHCH2)3* → Ir(CH2CHCH2)2(CH2CHCH)* + H*", "rev-vdW-DF2": [-0.81, 0.16, 12.4, 12.6, 12.7], "r²SCAN+rVV10": [-0.82, 0.17, 12.3, 12.5, 12.6], "optB88-vdW": [-0.76, 0.18, 12.2, 12.4, 12.6], "RPBE": [-0.63, 0.16, 12.4, 12.5, 12.7], "bonds_at_the_saddle": "C–H 1.54 Å", "log10_prefactor": 14.0}, {"step": "Ir(CH2CHCH2)2(CH2CHCH)* → Ir(CH2CHCH2)2* + CH2CHCH*", "rev-vdW-DF2": [-0.72, 0.2, 11.0, 11.4, 11.7], "r²SCAN+rVV10": [-0.81, 0.2, 11.0, 11.4, 11.7], "optB88-vdW": [-0.75, 0.18, 11.2, 11.6, 11.8], "RPBE": [-1.04, 0.14, 11.6, 11.9, 12.1], "bonds_at_the_saddle": "Ir–C 2.62 Å", "log10_prefactor": 13.2}, {"step": "Ir(CH2CHCH2)2* → Ir(CH2CHCH2)(CH2CHCH)* + H*", "rev-vdW-DF2": [-0.4, 0.41, 9.6, 10.2, 10.6], "r²SCAN+rVV10": [-0.53, 0.35, 10.3, 10.8, 11.1], "optB88-vdW": [-0.29, 0.48, 8.8, 9.6, 10.1], "RPBE": [-0.31, 0.47, 8.9, 9.7, 10.2], "bonds_at_the_saddle": "C–H 1.52 Å", "log10_prefactor": 13.8}, {"step": "Ir(CH2CHCH2)(CH2CHCH)* → Ir(CH2CHCH2)* + CH2CHCH*", "rev-vdW-DF2": [-0.39, 0.5, 8.0, 8.9, 9.5], "r²SCAN+rVV10": [-0.39, 0.56, 7.4, 8.4, 9.1], "optB88-vdW": [-0.42, 0.47, 8.3, 9.1, 9.7], "RPBE": [-0.6, 0.41, 8.9, 9.6, 10.2], "bonds_at_the_saddle": "Ir–C 2.45 Å", "log10_prefactor": 13.3}, {"step": "Ir(CH2CHCH2)* → Ir(CH2CHCH)* + H*", "rev-vdW-DF2": [-0.33, 0.49, 9.0, 9.7, 10.2], "r²SCAN+rVV10": [-0.41, 0.44, 9.6, 10.2, 10.6], "optB88-vdW": [-0.26, 0.56, 8.4, 9.2, 9.7], "RPBE": [-0.16, 0.68, 7.1, 8.1, 8.8], "bonds_at_the_saddle": "C–H 1.59 Å", "log10_prefactor": 14.1}, {"step": "Ir(CH2CHCH)* → Ir* + CH2CHCH*", "rev-vdW-DF2": [0.03, 0.76, 4.9, 6.3, 7.3], "r²SCAN+rVV10": [0.01, 0.81, 4.4, 5.9, 6.9], "optB88-vdW": [0.03, 0.74, 5.1, 6.5, 7.5], "RPBE": [0.09, 0.78, 4.7, 6.1, 7.2], "bonds_at_the_saddle": "Ir–C 2.82 Å", "log10_prefactor": 13.0}, {"step": "Ir* → Ir(s)", "reaction_energy_eV": {"rev-vdW-DF2": -0.52, "r²SCAN+rVV10": -0.51, "optB88-vdW": -0.49, "RPBE": -0.47}}, {"step": "CH2CHCH* + H* → CH2CHCH2*", "times": "3", "rev-vdW-DF2": [0.09, 0.66, 5.9, 7.2, 8.1], "r²SCAN+rVV10": [0.15, 0.69, 5.6, 6.9, 7.8], "optB88-vdW": [0.02, 0.67, 5.7, 7.0, 7.9], "RPBE": [-0.06, 0.66, 5.9, 7.2, 8.0], "bonds_at_the_saddle": "C–H 1.49 Å", "log10_prefactor": 13.0}, {"step": "CH2CHCH2* → CH2CCH2* + H*", "times": "3", "rev-vdW-DF2": [0.14, 0.71, 6.2, 7.2, 8.0], "r²SCAN+rVV10": [0.11, 0.71, 6.1, 7.2, 8.0], "optB88-vdW": [0.2, 0.79, 5.3, 6.6, 7.4], "RPBE": [0.24, 0.81, 5.1, 6.3, 7.3], "bonds_at_the_saddle": "C–H 1.50 Å", "log10_prefactor": 13.5}, {"step": "CH2CCH2* → CH2CCH2(g)", "times": "3", "rev-vdW-DF2": [3.01, 3.01, -13.2, -7.8, -4.0], "r²SCAN+rVV10": [3.35, 3.35, -16.8, -10.8, -6.5], "optB88-vdW": [2.9, 2.9, -12.0, -6.8, -3.1], "RPBE": [2.08, 2.08, -3.3, 0.4, 2.9], "log10_prefactor": 18.7}, {"step": "2 H* → H2*, with no saddle by assumption", "times": "3/2", "note": "Many starts of H2* fell apart as they relaxed on the learned potential PET-MAD, so the simulation lets it split and rejoin with no saddle, beside any path that has one. DFT didn't test that.", "reaction_energy_eV": {"rev-vdW-DF2": 1.48, "r²SCAN+rVV10": 1.76, "optB88-vdW": 1.35, "RPBE": 1.31}}, {"step": "H2* → H2(g)", "times": "3/2", "rev-vdW-DF2": [0.06, 0.06, 11.6, 11.6, 11.5], "r²SCAN+rVV10": [0.07, 0.07, 11.5, 11.5, 11.4], "optB88-vdW": [0.07, 0.07, 11.4, 11.4, 11.4], "RPBE": [-0.02, 0.0, 12.4, 12.2, 12.1], "log10_prefactor": 12.1}]}]}, "competing_reactions": {"fastest_steps_of_each_reactant_and_ligand": {"Ir(CH2CHCH2)3*": [{"step": "Ir(CH2CHCH2)3* → Ir(CH2CHCH2)2(CH2CHCH)* + H*", "values": "as above"}, {"step": "Ir(CH2CHCH2)3* → Ir(CH2CHCH2)2* + CH2CHCH2*", "rev-vdW-DF2": [-1.44, 0.21, 11.0, 11.4, 11.6], "r²SCAN+rVV10": [-1.48, 0.23, 10.7, 11.1, 11.4], "optB88-vdW": [-1.48, 0.19, 11.1, 11.5, 11.7], "RPBE": [-1.72, 0.16, 11.5, 11.8, 12.0], "bonds_at_the_saddle": "Ir–C 2.38 Å", "log10_prefactor": 13.2}, {"step": "Ir(CH2CHCH2)3* → Ir(CH2CHCH2)2(CH2CCH2)* + H*", "rev-vdW-DF2": [-0.86, 1.22, 1.6, 3.5, 4.9], "r²SCAN+rVV10": [-0.85, 1.19, 1.9, 3.8, 5.1], "optB88-vdW": [-0.81, 1.36, 0.1, 2.3, 3.9], "RPBE": [-0.82, 1.47, -1.1, 1.4, 3.1], "bonds_at_the_saddle": "C–H 1.54 Å", "log10_prefactor": 14.3}, {"step": "Ir(CH2CHCH2)3* → Ir(CH2CHCH2)3(g)", "rev-vdW-DF2": [5.52, 5.52, -39.9, -29.6, -22.4], "r²SCAN+rVV10": [6.32, 6.32, -48.4, -36.6, -28.4], "optB88-vdW": [5.32, 5.32, -37.8, -27.9, -20.9], "RPBE": [2.86, 2.86, -11.6, -6.2, -2.5], "log10_prefactor": 18.9}], "N2H4*": [{"step": "N2H4* → 2 NH2*", "rev-vdW-DF2": [-2.42, 0.19, 12.2, 12.4, 12.6], "r²SCAN+rVV10": [-2.56, 0.28, 11.3, 11.7, 12.0], "optB88-vdW": [-2.44, 0.16, 12.6, 12.8, 12.9], "RPBE": [-2.45, 0.14, 12.8, 12.9, 13.1], "bonds_at_the_saddle": "N–N 1.78 Å", "log10_prefactor": 14.1}, {"step": "N2H4* → NH2NH* + H*", "rev-vdW-DF2": [-0.53, 0.66, 7.7, 8.6, 9.3], "r²SCAN+rVV10": [-0.63, 0.7, 7.3, 8.3, 9.0], "optB88-vdW": [-0.48, 0.7, 7.3, 8.3, 9.0], "RPBE": [-0.38, 0.75, 6.7, 7.8, 8.6], "bonds_at_the_saddle": "N–H 1.50 Å", "log10_prefactor": 14.4}, {"step": "N2H4* → N2H4(g)", "rev-vdW-DF2": [2.08, 2.08, -4.2, -0.5, 2.0], "r²SCAN+rVV10": [2.34, 2.34, -6.9, -2.8, 0.1], "optB88-vdW": [2.02, 2.02, -3.5, 0.1, 2.5], "RPBE": [1.23, 1.23, 4.9, 7.0, 8.4], "log10_prefactor": 17.8}], "CH2CHCH2*": [{"step": "CH2CHCH2* → CH2CHCH* + H*", "rev-vdW-DF2": [-0.09, 0.57, 7.5, 8.4, 8.9], "r²SCAN+rVV10": [-0.15, 0.55, 7.8, 8.5, 9.1], "optB88-vdW": [-0.02, 0.65, 6.7, 7.6, 8.3], "RPBE": [0.06, 0.72, 5.9, 7.0, 7.8], "bonds_at_the_saddle": "C–H 1.49 Å", "log10_prefactor": 13.3}, {"step": "CH2CHCH2* → CH2CCH2* + H*", "values": "as above"}]}, "the_precursor_alone": {"about": "One dose and purge of the precursor on the clean face at 400 °C, in rev-vdW-DF2's simulation.", "gases_given_off_less_taken_up_per_nm2": {"C2H2(g)": 240, "H2(g)": 190, "Ir(CH2CHCH2)3(g)": -67, "CH2CCH2(g)": 33, "CH3CHCH2(g)": 1.0}, "left_on_each_nm2": {"C2*": 5.6}, "one_of_its_routes": "Ir(CH2CHCH2)3(g) → Ir(s) + CH2CCH2(g) + 3 C2H2(g) + 5/2 H2(g)", "steps": [{"step": "Ir(CH2CHCH2)3(g) → Ir(CH2CHCH2)3*", "values": "as above"}, {"step": "Ir(CH2CHCH2)3* → Ir(CH2CHCH2)2(CH2CHCH)* + H*", "values": "as above"}, {"step": "Ir(CH2CHCH2)2(CH2CHCH)* → Ir(CH2CHCH2)2* + CH2CHCH*", "values": "as above"}, {"step": "Ir(CH2CHCH2)2* → Ir(CH2CHCH2)* + CH2CHCH2*", "rev-vdW-DF2": [-0.7, 0.25, 10.3, 10.7, 11.0], "r²SCAN+rVV10": [-0.77, 0.17, 11.1, 11.4, 11.6], "optB88-vdW": [-0.69, 0.31, 9.7, 10.2, 10.6], "RPBE": [-0.97, 0.27, 10.0, 10.5, 10.9], "bonds_at_the_saddle": "Ir–C 2.45 Å", "log10_prefactor": 12.9}, {"step": "Ir(CH2CHCH2)* → Ir(CH2CHCH)* + H*", "values": "as above"}, {"step": "Ir(CH2CHCH)* → Ir* + CH2CHCH*", "values": "as above"}, {"step": "CH2CHCH2* → CH2CCH2* + H*", "values": "as above"}, {"step": "CH2CHCH* → CH2CHC* + H*", "times": "2", "rev-vdW-DF2": [-0.29, 0.87, 5.2, 6.6, 7.6], "r²SCAN+rVV10": [-0.41, 0.84, 5.5, 6.8, 7.8], "optB88-vdW": [-0.14, 0.98, 4.0, 5.6, 6.8], "RPBE": [-0.08, 0.97, 4.1, 5.7, 6.8], "bonds_at_the_saddle": "C–H 1.45 Å", "log10_prefactor": 14.2}, {"step": "CH2CCH2* → CH2CCH2(g)", "values": "as above"}, {"step": "CH2CHC* → CHCHC* + H*", "rev-vdW-DF2": [-0.61, 0.2, 11.9, 12.1, 12.3], "r²SCAN+rVV10": [-0.76, 0.12, 12.8, 12.9, 12.9], "optB88-vdW": [-0.56, 0.27, 11.2, 11.6, 11.8], "RPBE": [-0.57, 0.24, 11.5, 11.8, 12.0], "bonds_at_the_saddle": "C–H 1.44 Å", "log10_prefactor": 13.9}, {"step": "CH2CHC* → CH2CC* + H*", "rev-vdW-DF2": [-0.38, 0.42, 9.7, 10.3, 10.8], "r²SCAN+rVV10": [-0.5, 0.38, 10.2, 10.7, 11.1], "optB88-vdW": [-0.31, 0.49, 9.0, 9.8, 10.3], "RPBE": [-0.38, 0.43, 9.7, 10.3, 10.7], "bonds_at_the_saddle": "C–H 1.50 Å", "log10_prefactor": 14.1}, {"step": "CHCHC* → CHC* + CH*", "rev-vdW-DF2": [-0.16, 1.4, -1.1, 1.4, 3.2], "r²SCAN+rVV10": [-0.22, 1.37, -0.8, 1.6, 3.4], "optB88-vdW": [-0.1, 1.43, -1.5, 1.1, 2.9], "RPBE": [-0.15, 1.45, -1.6, 1.0, 2.8], "bonds_at_the_saddle": "C–C 2.07 Å", "log10_prefactor": 13.7}, {"step": "CH2CC* → CHCC* + H*", "rev-vdW-DF2": [0.33, 1.15, 2.6, 4.5, 5.9], "r²SCAN+rVV10": [0.26, 1.12, 2.9, 4.8, 6.1], "optB88-vdW": [0.41, 1.24, 1.6, 3.7, 5.2], "RPBE": [0.39, 1.21, 1.9, 4.0, 5.4], "bonds_at_the_saddle": "C–H 1.47 Å", "log10_prefactor": 14.6}, {"step": "CHCC* → CHC* + C*", "rev-vdW-DF2": [-0.69, 1.08, 1.4, 3.4, 4.8], "r²SCAN+rVV10": [-0.83, 1.05, 1.8, 3.7, 5.0], "optB88-vdW": [-0.66, 1.13, 0.9, 3.0, 4.4], "RPBE": [-0.62, 1.25, -0.3, 1.9, 3.5], "bonds_at_the_saddle": "C–C 2.10 Å", "log10_prefactor": 12.9}, {"step": "CH* + C* → CHC*", "rev-vdW-DF2": [-0.23, 1.12, 1.4, 3.5, 4.9], "r²SCAN+rVV10": [-0.16, 1.18, 0.8, 3.0, 4.5], "optB88-vdW": [-0.19, 1.12, 1.4, 3.4, 4.9], "RPBE": [-0.15, 1.17, 0.9, 3.0, 4.5], "bonds_at_the_saddle": "C–C 2.28 Å", "log10_prefactor": 13.3}, {"step": "CHC* + H* → C2H2*", "times": "3", "rev-vdW-DF2": [0.36, 0.86, 3.9, 5.5, 6.6], "r²SCAN+rVV10": [0.43, 0.92, 3.3, 5.0, 6.2], "optB88-vdW": [0.29, 0.86, 3.9, 5.5, 6.6], "RPBE": [0.38, 0.87, 3.8, 5.4, 6.6], "bonds_at_the_saddle": "C–H 1.50 Å", "log10_prefactor": 13.1}, {"step": "C2H2* → C2H2(g)", "times": "3", "rev-vdW-DF2": [3.42, 3.42, -18.4, -12.2, -7.8], "r²SCAN+rVV10": [3.82, 3.82, -22.6, -15.7, -10.8], "optB88-vdW": [3.21, 3.21, -16.2, -10.4, -6.3], "RPBE": [2.56, 2.56, -9.3, -4.6, -1.4], "log10_prefactor": 17.9}, {"step": "2 H* → H2*, with no saddle by assumption", "times": "5/2", "values": "as above"}, {"step": "H2* → H2(g)", "times": "5/2", "values": "as above"}, {"step": "Ir* → Ir(s)", "values": "as above"}]}, "by_thermodynamics": {"about": "Each reactant's most favourable overall reaction by itself or with the film, whatever its rate, among the calculated solids and this network's gases, by rev-vdW-DF2's free energy at 300 °C.", "Ir(CH2CHCH2)3": {"reaction": "Ir(CH2CHCH2)3(g) → Ir(s) + 21/4 C(s) + 15/4 CH4(g)", "electronic energy, and free energy at 200, 300 and 400 °C with each gas at 1 bar, in eV": {"rev-vdW-DF2": [-5.59, -7.32, -7.64, -7.96], "r²SCAN+rVV10": [-5.74, -7.47, -7.79, -8.11], "optB88-vdW": [-5.63, -7.36, -7.69, -8.0], "RPBE": [-5.03, -6.76, -7.09, -7.4]}, "agreement": "The functionals agree on the sign at 300 °C, where they differ by up to 0.70 eV, or 9% of its mean size."}, "N2H4": {"reaction": "N2H4(g) → 2 H2(g) + N2(g)", "electronic energy, and free energy at 200, 300 and 400 °C with each gas at 1 bar, in eV": {"rev-vdW-DF2": [-0.21, -1.88, -2.13, -2.38], "r²SCAN+rVV10": [-0.06, -1.73, -1.98, -2.23], "optB88-vdW": [-0.34, -2.0, -2.25, -2.51], "RPBE": [-0.4, -2.07, -2.32, -2.57]}, "agreement": "The functionals agree on the sign at 300 °C, where they differ by up to 0.34 eV, or 16% of its mean size."}}, "decomposition_in_the_gas": {"method": "Single points in Gaussian bases in our DFT code, on PBE0-D3(BJ) structures, for the single steps that a search with the learned potential OrbMol-v2 found likeliest. Saddles have transition-state theory's rates, and bonds that break without one a ceiling, from rejoining at every collision. The rates are for 10 Pa of the vapour in 100 Pa of N2, and are forward ones alone, so less is lost where the products rejoin. Surfaces, chains and routes of several steps aren't counted, and can be far faster. Against 5 measured rates of silanes' and aluminium alkyls' eliminations at high pressure, the rates were off by a mean factor of 18.1 in ωB97M-V, 19.8 in PBE0-D3(BJ) and 86.0 in r²SCAN-D4. As free-energy barriers, in ωB97M-V, 8 differences between them of over 0.2 eV (0.68 on average) were 29% off, and 100% had the right sign. So ωB97M-V missed our pass mark (tenfold, with differences under 50% off and 85% right in sign). No transition metal's rate was checked, nor the slowing at low pressure. These rates aren't in the simulation.", "Ir(CH2CHCH2)3": {"no_result": "It isn't given here."}, "N2H4": {"fastest_at_400_°C": "N2H4 → 2 NH2", "doubts": ["The total lacks N2H4 → NHNH + H2, which has no rate but may be faster."], "log10 of a ceiling on the calculated channels' forward rate per second at 200, 300 and 400 °C": {"ωB97M-V": [-16.7, -11.6, -8.0], "PBE0-D3(BJ)": [-16.1, -11.1, -7.6], "r²SCAN-D4": [-13.5, -9.0, -5.9], "ωB97M(2)": [-16.8, -11.7, -8.1], "CCSD(T)": [-15.6, -10.7, -7.3]}}}}, "simulated_growth": {"about": "Simulated every 25 °C. Growth is the metal's atoms a nm² in the last cycle, and counts from 0.15. It's unlimited, as in chemical vapour deposition, if it's over 30 or if a dose of the precursor by itself still deposits over a quarter as much after 200 to 1,900 s of it, on the shared steps, which lack any traps or routes that this cycle's add. That deposit may then still be changing, by tenfold or more. What one reactant deposits otherwise is named at about that share, and etching is a net loss of the metal. Such rates assume an endless supply of gas. Self-limited growth needn't be saturated, since the cycle may clear the residues that stop a reactant by itself. A window is where growth is self-limited, the metal's share of the deposit is within 9 at.% of the film's, the precursor doesn't go on depositing with its residues, and no foreign solid is named. One is named only if it's favoured at the end of every dose (in unlimited growth, of the precursor's), among the elements and the incomplete set of compounds, nearly all binary, that were calculated. The face also has to hold over one atom a nm² of each of its foreign elements, even if only in whole ligands, so a solid may be favoured within a window too. Of several, the one that gains most for each of its atoms is named, though another may be more stable. Wherever growth passed those tests as self-limited, up to five cycles were also run with the precursor's dose 100 times as long, and likewise with that of any co-reactant with Al or Zn. The precursor's part of a deposit is its metal, and that co-reactant's is all the rest. Unless that part was then under 4.5 atoms a nm², or under 7.5 times the usual growth, whole runs followed with the dose 10 and 100 times as long, and one that swings gives its mean. A rise from one length to the next is steep if each usual dose's length adds over 0.15 atoms a nm², and over a quarter of the usual growth. Growth doesn't count as self-limited where that part passes 45 atoms a nm² (80 for the precursor on a metal, with a co-reactant of Si or B, or with one of Al or Zn where the precursor alone deposits under 0.15) with or after a steep rise, even if it then levels off. Where the hundredfold dose gave under 45, but over 13.5 and over 22.5 times the usual growth, a dose 1,000 times as long was run too, which counts only if its own rise is steep. All those runs start from the clean face, which a longer dose can poison sooner, so a rise can be missed. The amounts are given up to 400 °C, and not for the further runs. All four functionals put every checked deposition from a halide, a carbonyl or RuO4 too far uphill, by about half of its enthalpy's mean size, so a lack of growth, or etching, may be false even where they agree.", "doubt": "In the model all sites are alike, and each fragment and top has the best place that was found, so on this face every site can act as the step's edge, and the terraces have no paths of their own. As the precursor lands, a ligand already lets go of much of its hold on the metal, so its binding includes that, and its first barriers aren't those of the whole molecule. Whether a search finds such a form is partly chance, and can make similar precursors' binding differ by over 2 eV. The precursor's carbon has no sink in the model's main runs, so any that stays shuts the face, and limits the growth by assumption. A lack of deposition by the precursor alone, or a window's upper end, is therefore no sign that it's stable. In the other limit, if its carbon can also become graphite with no barrier, which may be too easy, the precursor alone first goes on depositing at 50 °C in rev-vdW-DF2. Only bare C atoms and chains become graphite, so any other fragments can jam the face, and delay that by over 100 K. Growth counts as self-limited at 200 to 275 °C in rev-vdW-DF2; 325 to 350 °C in r²SCAN+rVV10; 100 to 125 and 175 to 250 °C in optB88-vdW, though it's unlimited at a lower temperature. Only thresholds tell the two apart, so it may still rise in step with the dose. ", "rev-vdW-DF2": {"outcomes": {"50 to 100 °C": "unlimited growth, with solid C favoured", "125 to 175 °C": "no growth of Ir, with solid C favoured", "200 to 275 °C": "self-limited growth, with solid C favoured", "300 to 650 °C": "unlimited growth, with solid C favoured"}, "°C": [100, 150, 200, 250, 300, 350, 400], "Ir in a cycle": [49, 0.045, 0.34, 1.4, 4.1, 11, 67], "Ir from the precursor alone, with no sink for its carbon": [45, 0, 0, 0.055, 1.6, 8.5, 66], "Ir from the precursor alone, if its residues can form solids, and its carbon graphite, with no barrier": [45, 0, 0, 0.052, 13, 11, 72], "still_changing_in_the_last_cycle": "125 °C", "earlier_cycles_that_did_grow_where_the_last_doesn't,_if_ten_or_more": {"125 °C": 56}, "C left in broken ligands by its first dose": [9.6, 9.9, 16, 16, 13, 11, 11]}, "r²SCAN+rVV10": {"outcomes": {"50 to 300 °C": "unlimited growth, with solid C favoured", "325 to 350 °C": "self-limited growth, with solid C favoured", "375 to 650 °C": "unlimited growth, with solid C favoured"}, "°C": [100, 150, 200, 250, 300, 350, 400], "Ir in a cycle": [13, 340, 4000, 26000, 40, 17, 34], "Ir from the precursor alone, with no sink for its carbon": [13, 340, 3900, 0.0067, 0.67, 4.2, 29], "Ir from the precursor alone, if its residues can form solids, and its carbon graphite, with no barrier": [13, 340, 3900, 0.55, 1100, 22, 53], "atoms a nm² in a cycle with longer doses of Ir(CH2CHCH2)3": {"350 °C": {"times as long": [1, 10, 100], "Ir": [17, 45, 320]}}, "still_changing_in_the_last_cycle": "75 °C", "C left in broken ligands by its first dose": [10, 10, 10, 11, 16, 13, 13]}, "optB88-vdW": {"°C": [100, 150, 200, 250, 300, 350, 400], "Ir in a cycle": [9.2, 0.054, 0.37, 3.2, 39, 11, 46], "Ir from the precursor alone, with no sink for its carbon": [0.028, 0, 0, 0.026, 2.8, 12, 46], "Ir from the precursor alone, if its residues can form solids, and its carbon graphite, with no barrier": [0.028, 0, 0, 0.026, 9.3, 11, 44], "atoms a nm² in a cycle with longer doses of Ir(CH2CHCH2)3": {"75 °C": {"times as long": [1, 10, 100], "Ir": [12, 120, 1200]}, "100 °C, where a longer dose's amounts are still changing": {"times as long": [1, 10, 100], "Ir": [9.2, 0.51, 0.047]}}, "still_changing_in_the_last_cycle": "100 to 125 °C", "earlier_cycles_that_did_grow_where_the_last_doesn't,_if_ten_or_more": {"150 °C": 14}, "C left in broken ligands by its first dose": [9.1, 9.0, 15, 16, 13, 11, 11]}, "RPBE": {"outcomes": {"50 °C": "no growth of Ir, with solid C favoured", "75 °C": "self-limited growth, with solid C favoured", "100 to 200 °C": "no growth of Ir, with solid C favoured", "225 to 250 °C": "self-limited growth, with solid C favoured", "275 °C": "self-limited growth", "300 to 650 °C": "unlimited growth, with solid C favoured"}, "°C": [100, 150, 200, 250, 300, 350, 400], "Ir in a cycle": [0.028, 0.0069, 0.024, 4.4, 4.2, 7.8, 11], "Ir from the precursor alone, with no sink for its carbon": [0, 0, 0, 0.21, 1.9, 6.4, 9.0], "Ir from the precursor alone, if its residues can form solids, and its carbon graphite, with no barrier": [0, 0, 0, 0.25, 4.7, 13, 70], "still_changing_in_the_last_cycle": "50 to 100 °C", "earlier_cycles_that_did_grow_where_the_last_doesn't,_if_ten_or_more": {"50 °C": 16, "100 °C": 33, "125 °C": 12}, "C left in broken ligands by its first dose": [8.2, 9.7, 9.9, 9.7, 9.6, 10, 11], "at_50_°C_where_the_cycles_give_no_growth": {"left_on_each_nm2": {"NHNH*": 6.3, "CHCHC*": 3.0, "NH*": 1.1, "H*": 0.89}, "most_limiting_step": "NHNH* → NHN* + H*, in the dose and purge of N2H4. Its barrier on the bare face is 1.30 eV. Made ten times faster both ways, it raises the growth a few cycles later from 0.044 to 0.13, the most of 16 tried that pile up no residue. Over the last 20 of 200 more cycles the mean growth is 0.14 with that haste, and 0.026 without."}}, "rev-vdW-DF2, if every adsorbate crowds every other": {"50 to 75 °C": "no growth of Ir", "100 to 175 °C": "no growth of Ir, with solid C favoured", "200 to 650 °C": "unlimited growth, with solid C favoured"}}, "one_simulated_cycle": {"about": "Cycle 4 of rev-vdW-DF2's simulation at 250 °C, on each nm². Only the largest amounts are given.", "doses": [{"dose": "Ir(CH2CHCH2)3", "gases_given_off_less_taken_up": {"H2(g)": 3.6, "CH2CCH2(g)": 2.1, "Ir(CH2CHCH2)3(g)": -1.4, "C2H2(g)": 0.4, "CH3CHCH2(g)": 0.22}, "left_after_its_purge": {"CHCHC*": 5.2, "N*": 1.6, "H*": 0.5, "C2*": 0.076, "CHCC*": 0.056}}, {"dose": "N2H4", "gases_given_off_less_taken_up": {"H2(g)": 120000, "N2H4(g)": -60000, "N2(g)": 60000, "NHNH(g)": 15, "NH3(g)": 2.7, "CH2CCH2(g)": 1.3, "C2H4(g)": 0.27}, "left_after_its_purge": {"CHCHC*": 3.5, "N*": 1.6, "H*": 0.71, "C2*": 0.25, "CHC*": 0.057}}]}, "simulated_window_up_to_400_°C": {"rev-vdW-DF2": "none", "r²SCAN+rVV10": "none", "optB88-vdW": "none", "RPBE": "275 °C", "agreement": "The functionals disagree on whether there is one.", "rev-vdW-DF2, if every adsorbate crowds every other": "none", "what the precursor's own deposition leaves of each window if its carbon can also become graphite with no barrier": {"RPBE": "none"}, "self-limited growth, without the window's other conditions": {"rev-vdW-DF2": "200 to 275 °C", "r²SCAN+rVV10": "325 to 350 °C", "optB88-vdW": "100 to 125 and 175 to 250 °C", "RPBE": "75 and 225 to 275 °C"}}}